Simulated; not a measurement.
{"material": "amorphous Sc₀.₉Hf₀.₁O₁.₅₅ on Si", "family": "amorphous insulators on silicon, germanium and other cubic channels", "design": {"channel": "Si", "host": "Sc", "guest": "Hf", "share": 0.1, "nitrogen": 0}, "what": "one periodic stack of amorphous Sc₀.₉Hf₀.₁O₁.₅₅ and Si(001), with two interfaces", "formula": "Hf5Sc42O89Si88", "method": "A stack is periodic, with two abrupt interfaces on Si(001), and has no native oxide, interlayer, hydrogen or fixed charge. The insulator has just enough extra anions to take the electrons of the faces' cut bonds. The insulator was melted and quenched between the faces by the learned potential PET-MAD, with every mass set to 25 u, under restraints that keep the channel whole, its back bonds free of anions, the anions apart and the film unpolarised. Then r²SCAN relaxed it for up to about eight steps at one k-point, with the channel's inner planes held, and lined up the two sides by the potentials at their atoms. The insulator's edges are medians over 6 cells of the glass alone, which PET-MAD quenched and r²SCAN relaxed. They are from PBE0 with 1/ε∞ of exact exchange, in one snapshot of PET-MAD's zero-point and 300 K vibrations. The channel's edges are HSE06's at r²SCAN's lattice, with the valence edge raised as spin–orbit coupling raises r²SCAN's. The code is our DFT code, but for the channel's lattice and spin–orbit shift and the glass's ε∞, which are VASP's.", "check_against_measurements": {"summary": "This method failed its check, against internal photoemission from one group on 12 channels and photoemission from seven groups on silicon. Between channels, a change in the insulator's conduction edge over the channel's valence edge was 0.68 eV off (root mean square), where 0.5 was allowed and predicting no change gives 0.70. A change of insulator was 0.69 eV off for electrons, against 0.64, and 0.87 for holes, against 0.92. Without silica, both were about twice as far off as predicting no change. Against internal photoemission, the conduction edges of insulators other than silica lay 0.5 eV too low on silicon, on average, and 0.5 eV too high on germanium. Barriers for holes were 0.7 eV too high on average, and Al₂O₃'s and HfO₂'s on silicon 0.9 to 2.3 eV too high. Nine of the alloy channels weren't compared, SiGe among them. The channel's gap, which the barrier for electrons subtracts, is unchecked, as are the density, the permittivity and the bonds.", "properties": {}}, "caveats": ["The potential feels no long-range field, and it sets where the ions near the interface end up, and so the interface's dipole. Melting eight pairs again in r²SCAN moved their mean barriers by up to 0.7 eV, and the standard errors leave that out.", "A stack has a gap if r²SCAN gives it over 0.3 eV at its one k-point. The others are averaged in, and the mean is unsound if they are the majority.", "By our own rule, a cell is partly crystallised if its cations' strongest Bragg peak is over half a perfect crystal's. Glassy ones have 0.15 to 0.4 of it, and some lie between.", "The hybrid's gaps of these glasses can miss those of real films by about 2 eV either way. Silica's is 9.9 eV against a measured 8.9 (Afanas'ev and Stesmans, 2000)."], "against_photoemission": "This very pair wasn't compared. In the check's Sc₂O₃ on Si, the insulator's conduction edge over the channel's valence edge is 0.33 eV below one group's measured value, and the barrier for holes is 0.51 eV above what follows from that group's gap of the insulator. This design may miss by another amount.", "this_stack": {"electron_barrier_ev": 1.446, "hole_barrier_ev": 3.284, "r2scan_gap_at_one_k_point_ev": 1.202}, "mean_of_all_stacks": {"electron_barrier_ev": 1.532, "hole_barrier_ev": 3.198, "percent_with_a_gap": 100.0}, "partly_crystallised": false, "strongest_bragg_peak_of_the_cations": 0.262, "mean_atom_of_the_channel_faces": {"bonds_to_insulator_anions": 2.0, "bonds_to_insulator_cations": 0.0, "bonds_along_the_face": 0.0, "share_with_under_four_bonds": 0.0}, "largest_force_left_ev_angstrom": 0.082, "quench_ps": 13.8, "structure_from_learned_potential": {"lattice_angstrom": [[10.88, 0.0, 0.0], [0.0, 10.88, 0.0], [0.0, 0.0, 31.102]], "sites_fractional": [["Si", 0.0484, 0.0155, 0.4455], ["Si", 0.2249, 0.2528, 0.4386], ["Si", 0.9738, 0.4861, 0.4299], ["Si", 0.285, 0.7436, 0.442], ["Si", 0.4815, 0.9653, 0.4446], ["Si", 0.7826, 0.2691, 0.4398], ["Si", 0.5347, 0.5111, 0.4375], ["Si", 0.7336, 0.726, 0.4342], ["Si", 0.1203, 0.376, 0.3895], ["Si", 0.3793, 0.1286, 0.4021], ["Si", 0.1363, 0.8639, 0.3993], ["Si", 0.3855, 0.6133, 0.3939], ["Si", 0.6372, 0.3686, 0.3935], ["Si", 0.8868, 0.1146, 0.4002], ["Si", 0.6236, 0.8754, 0.3951], ["Si", 0.8694, 0.6257, 0.3881], ["Si", 0.9952, 0.2438, 0.35], ["Si", 0.2545, 0.0003, 0.3538], ["Si", 0.0047, 0.7546, 0.351], ["Si", 0.2516, 0.5008, 0.3494], ["Si", 0.5002, 0.2469, 0.3527], ["Si", 0.753, 0.0018, 0.3529], ["Si", 0.5009, 0.7495, 0.3501], ["Si", 0.7472, 0.4972, 0.3472], ["Si", 0.125, 0.125, 0.3061], ["Si", 0.375, 0.375, 0.3061], ["Si", 0.125, 0.625, 0.3061], ["Si", 0.375, 0.875, 0.3061], ["Si", 0.625, 0.125, 0.3061], ["Si", 0.875, 0.375, 0.3061], ["Si", 0.625, 0.625, 0.3061], ["Si", 0.875, 0.875, 0.3061], ["Si", 0.0, 0.0, 0.2624], ["Si", 0.25, 0.25, 0.2624], ["Si", 0.0, 0.5, 0.2624], ["Si", 0.25, 0.75, 0.2624], ["Si", 0.5, 0.0, 0.2624], ["Si", 0.75, 0.25, 0.2624], ["Si", 0.5, 0.5, 0.2624], ["Si", 0.75, 0.75, 0.2624], ["Si", 0.125, 0.375, 0.2186], ["Si", 0.375, 0.125, 0.2186], ["Si", 0.125, 0.875, 0.2186], ["Si", 0.375, 0.625, 0.2186], ["Si", 0.625, 0.375, 0.2186], ["Si", 0.875, 0.125, 0.2186], ["Si", 0.625, 0.875, 0.2186], ["Si", 0.875, 0.625, 0.2186], ["Si", 0.0, 0.25, 0.1749], ["Si", 0.25, 0.0, 0.1749], ["Si", 0.0, 0.75, 0.1749], ["Si", 0.25, 0.5, 0.1749], ["Si", 0.5, 0.25, 0.1749], ["Si", 0.75, 0.0, 0.1749], ["Si", 0.5, 0.75, 0.1749], ["Si", 0.75, 0.5, 0.1749], ["Si", 0.125, 0.125, 0.1312], ["Si", 0.375, 0.375, 0.1312], ["Si", 0.125, 0.625, 0.1312], ["Si", 0.375, 0.875, 0.1312], ["Si", 0.625, 0.125, 0.1312], ["Si", 0.875, 0.375, 0.1312], ["Si", 0.625, 0.625, 0.1312], ["Si", 0.875, 0.875, 0.1312], ["Si", 0.998, 0.0015, 0.0881], ["Si", 0.2489, 0.2529, 0.0862], ["Si", 0.0003, 0.5003, 0.0855], ["Si", 0.2547, 0.7477, 0.0857], ["Si", 0.5009, 0.0002, 0.0862], ["Si", 0.7483, 0.253, 0.0856], ["Si", 0.4982, 0.5055, 0.087], ["Si", 0.753, 0.7482, 0.088], ["Si", 0.13, 0.3842, 0.0396], ["Si", 0.3755, 0.1261, 0.0428], ["Si", 0.1249, 0.8757, 0.0461], ["Si", 0.3853, 0.6318, 0.0384], ["Si", 0.6251, 0.3861, 0.0431], ["Si", 0.8766, 0.1273, 0.0422], ["Si", 0.6331, 0.875, 0.044], ["Si", 0.8771, 0.6282, 0.0422], ["Si", 0.0244, 0.2328, 0.9994], ["Si", 0.2262, 0.0176, 0.002], ["Si", 0.9914, 0.7691, 0.9998], ["Si", 0.2804, 0.4863, 0.9946], ["Si", 0.4828, 0.2742, 0.0021], ["Si", 0.7783, 0.9723, 0.9994], ["Si", 0.5377, 0.7425, 0.9952], ["Si", 0.7352, 0.5256, 0.9973], ["O", 0.4606, 0.5353, 0.5976], ["O", 0.8975, 0.4535, 0.7903], ["O", 0.7265, 0.8381, 0.737], ["O", 0.2938, 0.7186, 0.6156], ["Sc", 0.7157, 0.4683, 0.8033], ["O", 0.2389, 0.3455, 0.4793], ["Sc", 0.3999, 0.6111, 0.6561], ["O", 0.7891, 0.4686, 0.9533], ["O", 0.5763, 0.5483, 0.6707], ["O", 0.2539, 0.536, 0.9458], ["Sc", 0.3713, 0.4747, 0.8928], ["O", 0.5405, 0.2928, 0.6383], ["O", 0.8075, 0.5894, 0.7199], ["O", 0.7491, 0.0801, 0.7166], ["Sc", 0.6246, 0.6022, 0.8976], ["Sc", 0.4701, 0.0403, 0.5568], ["Sc", 0.8006, 0.1623, 0.8325], ["O", 0.2751, 0.2139, 0.7149], ["Sc", 0.5796, 0.9406, 0.9088], ["O", 0.2678, 0.5164, 0.6827], ["O", 0.8929, 0.8795, 0.986], ["O", 0.7346, 0.0148, 0.9507], ["Hf", 0.6436, 0.6722, 0.715], ["O", 0.5155, 0.2822, 0.7235], ["O", 0.994, 0.2962, 0.8554], ["Sc", 0.1597, 0.355, 0.6719], ["O", 0.588, 0.1202, 0.8781], ["Sc", 0.8894, 0.3954, 0.9051], ["O", 0.6432, 0.6389, 0.9792], ["O", 0.7936, 0.7694, 0.4803], ["O", 0.1245, 0.9285, 0.6186], ["O", 0.7947, 0.5117, 0.6333], ["Sc", 0.6054, 0.145, 0.7576], ["O", 0.7914, 0.9973, 0.6388], ["O", 0.18, 0.2796, 0.7972], ["O", 0.9407, 0.8314, 0.7905], ["O", 0.6277, 0.6266, 0.4498], ["Sc", 0.6581, 0.8289, 0.5261], ["O", 0.6591, 0.8087, 0.874], ["O", 0.2937, 0.2784, 0.6333], ["O", 0.0401, 0.9602, 0.493], ["Sc", 0.8701, 0.9747, 0.7567], ["Sc", 0.412, 0.3525, 0.5945], ["O", 0.1338, 0.1387, 0.4511], ["O", 0.1623, 0.7928, 0.8682], ["Sc", 0.125, 0.6337, 0.9054], ["O", 0.9826, 0.7122, 0.6351], ["O", 0.7221, 0.2315, 0.4859], ["O", 0.5333, 0.4706, 0.9263], ["O", 0.9871, 0.5343, 0.883], ["Hf", 0.6821, 0.8243, 0.8104], ["O", 0.1217, 0.1211, 0.9878], ["Sc", 0.8002, 0.0686, 0.579], ["O", 0.4669, 0.7544, 0.6953], ["O", 0.0552, 0.449, 0.7208], ["O", 0.5797, 0.5501, 0.7623], ["O", 0.5379, 0.9741, 0.4931], ["Sc", 0.4245, 0.1748, 0.6702], ["Sc", 0.8841, 0.1092, 0.9241], ["O", 0.4341, 0.3091, 0.8727], ["O", 0.8071, 0.3136, 0.699], ["O", 0.9116, 0.9353, 0.5678], ["O", 0.246, 0.5191, 0.56], ["Sc", 0.0774, 0.8409, 0.6753], ["Sc", 0.1269, 0.8084, 0.8047], ["Sc", 0.8748, 0.1494, 0.6709], ["Sc", 0.0745, 0.4532, 0.8309], ["Hf", 0.6008, 0.3011, 0.9037], ["O", 0.3144, 0.9247, 0.5583], ["O", 0.026, 0.5691, 0.4702], ["O", 0.4392, 0.1602, 0.7933], ["Hf", 0.3453, 0.2992, 0.7655], ["O", 0.4388, 0.039, 0.6244], ["O", 0.0477, 0.6954, 0.7153], ["O", 0.2782, 0.6665, 0.4883], ["O", 0.0732, 0.7319, 0.5474], ["O", 0.7823, 0.236, 0.8961], ["Sc", 0.6592, 0.9417, 0.6836], ["O", 0.0834, 0.6195, 0.7961], ["O", 0.2206, 0.518, 0.862], ["O", 0.1467, 0.0019, 0.7867], ["O", 0.6966, 0.7689, 0.6543], ["O", 0.5113, 0.8133, 0.9508], ["O", 0.5404, 0.7173, 0.5513], ["Sc", 0.104, 0.5959, 0.5939], ["Sc", 0.9352, 0.3207, 0.7451], ["Sc", 0.9236, 0.6641, 0.5201], ["O", 0.6461, 0.9759, 0.5651], ["O", 0.9388, 0.1494, 0.7818], ["O", 0.0416, 0.4521, 0.6324], ["Sc", 0.8376, 0.8143, 0.614], ["O", 0.9869, 0.9773, 0.7043], ["Sc", 0.1858, 0.5834, 0.7398], ["O", 0.5014, 0.4462, 0.4828], ["O", 0.2428, 0.9314, 0.697], ["O", 0.9419, 0.0596, 0.8675], ["O", 0.2244, 0.098, 0.8705], ["Sc", 0.3659, 0.6729, 0.5555], ["O", 0.3727, 0.8625, 0.4504], ["O", 0.7013, 0.2753, 0.7949], ["O", 0.7007, 0.4366, 0.5596], ["O", 0.9807, 0.5118, 0.5521], ["O", 0.8812, 0.3818, 0.4508], ["O", 0.5068, 0.0201, 0.7149], ["O", 0.71, 0.452, 0.8688], ["Sc", 0.0954, 0.9122, 0.5524], ["Sc", 0.3924, 0.8701, 0.7357], ["Sc", 0.3036, 0.9103, 0.6227], ["O", 0.4206, 0.9482, 0.8759], ["Sc", 0.8736, 0.4045, 0.5913], ["O", 0.4801, 0.2304, 0.55], ["Sc", 0.2543, 0.9315, 0.8975], ["O", 0.9661, 0.2638, 0.9518], ["O", 0.7235, 0.0109, 0.8023], ["O", 0.5553, 0.2263, 0.9598], ["Sc", 0.6043, 0.3356, 0.518], ["Sc", 0.4146, 0.1278, 0.8554], ["O", 0.0372, 0.2144, 0.696], ["O", 0.52, 0.7952, 0.7838], ["O", 0.4804, 0.596, 0.8564], ["O", 0.7801, 0.7092, 0.5645], ["Hf", 0.0854, 0.1438, 0.831], ["Sc", 0.6373, 0.3784, 0.6829], ["O", 0.3276, 0.4814, 0.7714], ["Sc", 0.4324, 0.6244, 0.7951], ["Sc", 0.6503, 0.5866, 0.5962], ["Sc", 0.9153, 0.651, 0.7709], ["O", 0.2831, 0.7405, 0.7684], ["O", 0.8654, 0.2223, 0.6078], ["O", 0.2708, 0.9508, 0.9591], ["O", 0.0524, 0.7105, 0.9579], ["Sc", 0.1816, 0.5043, 0.5011], ["O", 0.7583, 0.6589, 0.8081], ["Sc", 0.1409, 0.0752, 0.726], ["Sc", 0.9405, 0.5621, 0.6756], ["O", 0.3693, 0.3653, 0.9872]]}, "structure_after_r2scan": {"lattice_angstrom": [[10.88, 0.0, 0.0], [0.0, 10.88, 0.0], [0.0, 0.0, 31.102]], "sites_fractional": [["Si", 0.0363, 0.0165, 0.4441], ["Si", 0.223, 0.2444, 0.4384], ["Si", 0.9702, 0.478, 0.4319], ["Si", 0.2766, 0.7525, 0.4376], ["Si", 0.4792, 0.9663, 0.4428], ["Si", 0.7719, 0.2679, 0.437], ["Si", 0.5237, 0.5112, 0.4351], ["Si", 0.7246, 0.7235, 0.4337], ["Si", 0.1189, 0.3725, 0.3906], ["Si", 0.3784, 0.1279, 0.4013], ["Si", 0.1277, 0.8682, 0.3981], ["Si", 0.3782, 0.6157, 0.3923], ["Si", 0.6309, 0.371, 0.392], ["Si", 0.8813, 0.1159, 0.3992], ["Si", 0.6216, 0.875, 0.3945], ["Si", 0.8698, 0.6239, 0.3906], ["Si", 0.9936, 0.2431, 0.3497], ["Si", 0.2527, 1.0, 0.3533], ["Si", 0.0017, 0.7524, 0.3508], ["Si", 0.2477, 0.4979, 0.3491], ["Si", 0.498, 0.2463, 0.3516], ["Si", 0.7515, 0.0005, 0.3519], ["Si", 0.4996, 0.7487, 0.3494], ["Si", 0.7479, 0.4982, 0.3475], ["Si", 0.125, 0.125, 0.3061], ["Si", 0.375, 0.375, 0.3061], ["Si", 0.125, 0.625, 0.3061], ["Si", 0.375, 0.875, 0.3061], ["Si", 0.625, 0.125, 0.3061], ["Si", 0.875, 0.375, 0.3061], ["Si", 0.625, 0.625, 0.3061], ["Si", 0.875, 0.875, 0.3061], ["Si", 0.0, 0.0, 0.2624], ["Si", 0.25, 0.25, 0.2624], ["Si", 0.0, 0.5, 0.2624], ["Si", 0.25, 0.75, 0.2624], ["Si", 0.5, 0.0, 0.2624], ["Si", 0.75, 0.25, 0.2624], ["Si", 0.5, 0.5, 0.2624], ["Si", 0.75, 0.75, 0.2624], ["Si", 0.125, 0.375, 0.2186], ["Si", 0.375, 0.125, 0.2186], ["Si", 0.125, 0.875, 0.2186], ["Si", 0.375, 0.625, 0.2186], ["Si", 0.625, 0.375, 0.2186], ["Si", 0.875, 0.125, 0.2186], ["Si", 0.625, 0.875, 0.2186], ["Si", 0.875, 0.625, 0.2186], ["Si", 0.0, 0.25, 0.1749], ["Si", 0.25, 0.0, 0.1749], ["Si", 0.0, 0.75, 0.1749], ["Si", 0.25, 0.5, 0.1749], ["Si", 0.5, 0.25, 0.1749], ["Si", 0.75, 0.0, 0.1749], ["Si", 0.5, 0.75, 0.1749], ["Si", 0.75, 0.5, 0.1749], ["Si", 0.125, 0.125, 0.1312], ["Si", 0.375, 0.375, 0.1312], ["Si", 0.125, 0.625, 0.1312], ["Si", 0.375, 0.875, 0.1312], ["Si", 0.625, 0.125, 0.1312], ["Si", 0.875, 0.375, 0.1312], ["Si", 0.625, 0.625, 0.1312], ["Si", 0.875, 0.875, 0.1312], ["Si", 0.9971, 0.0014, 0.0882], ["Si", 0.2486, 0.2524, 0.0866], ["Si", 0.9991, 0.5011, 0.086], ["Si", 0.2532, 0.7485, 0.0859], ["Si", 0.4993, 0.001, 0.0868], ["Si", 0.7471, 0.2531, 0.0857], ["Si", 0.4979, 0.505, 0.0871], ["Si", 0.7531, 0.748, 0.0882], ["Si", 0.1268, 0.3825, 0.0408], ["Si", 0.3728, 0.1244, 0.0428], ["Si", 0.1231, 0.8758, 0.0459], ["Si", 0.3813, 0.63, 0.0387], ["Si", 0.623, 0.3845, 0.0427], ["Si", 0.8732, 0.1256, 0.0423], ["Si", 0.6296, 0.8743, 0.0453], ["Si", 0.8763, 0.6276, 0.042], ["Si", 0.0216, 0.2321, 0.0009], ["Si", 0.222, 0.0184, 0.0022], ["Si", 0.9887, 0.7704, 0.0001], ["Si", 0.2755, 0.4828, 0.996], ["Si", 0.4779, 0.2733, 0.0028], ["Si", 0.7737, 0.9695, 0.0003], ["Si", 0.5336, 0.7408, 0.9975], ["Si", 0.7316, 0.5266, 0.998], ["O", 0.445, 0.51, 0.6021], ["O", 0.8793, 0.4443, 0.7933], ["O", 0.6945, 0.8193, 0.7428], ["O", 0.2792, 0.7192, 0.6173], ["Sc", 0.6964, 0.4612, 0.8062], ["O", 0.2428, 0.3321, 0.4801], ["Sc", 0.3761, 0.5997, 0.656], ["O", 0.7841, 0.4721, 0.9532], ["O", 0.5336, 0.5236, 0.682], ["O", 0.244, 0.5322, 0.947], ["Sc", 0.3638, 0.4726, 0.8967], ["O", 0.5305, 0.2632, 0.6379], ["O", 0.7783, 0.5678, 0.723], ["O", 0.7246, 0.0621, 0.7209], ["Sc", 0.6194, 0.6022, 0.8992], ["Sc", 0.4416, 0.0276, 0.5561], ["Sc", 0.7606, 0.1438, 0.8388], ["O", 0.2522, 0.2026, 0.7143], ["Sc", 0.5725, 0.9361, 0.9126], ["O", 0.2332, 0.5145, 0.6808], ["O", 0.8874, 0.8777, 0.9858], ["O", 0.7271, 0.0122, 0.9515], ["Hf", 0.613, 0.6508, 0.7186], ["O", 0.4923, 0.2751, 0.7226], ["O", 0.9999, 0.2964, 0.8607], ["Sc", 0.1322, 0.3481, 0.6711], ["O", 0.5892, 0.1232, 0.8745], ["Sc", 0.8872, 0.3937, 0.9067], ["O", 0.6397, 0.6402, 0.98], ["O", 0.7751, 0.7658, 0.4816], ["O", 0.0877, 0.9203, 0.617], ["O", 0.7461, 0.4843, 0.6349], ["Sc", 0.5842, 0.1481, 0.7572], ["O", 0.7597, 0.9795, 0.6429], ["O", 0.1549, 0.2732, 0.7941], ["O", 0.9249, 0.8215, 0.7907], ["O", 0.6188, 0.6233, 0.4488], ["Sc", 0.6316, 0.8191, 0.526], ["O", 0.6421, 0.8001, 0.8774], ["O", 0.2761, 0.2795, 0.6346], ["O", 0.013, 0.9632, 0.4918], ["Sc", 0.8487, 0.9672, 0.762], ["Sc", 0.4072, 0.3308, 0.5961], ["O", 0.1317, 0.1314, 0.452], ["O", 0.1565, 0.7909, 0.8676], ["Sc", 0.1211, 0.6349, 0.9059], ["O", 0.9482, 0.6993, 0.6349], ["O", 0.7031, 0.2257, 0.4811], ["O", 0.5277, 0.4697, 0.9286], ["O", 0.9864, 0.5326, 0.884], ["Hf", 0.6471, 0.8109, 0.8126], ["O", 0.119, 0.1227, 0.9871], ["Sc", 0.7539, 0.0567, 0.5851], ["O", 0.4459, 0.7457, 0.6983], ["O", 0.0274, 0.4411, 0.7201], ["O", 0.5508, 0.5533, 0.7714], ["O", 0.5282, 0.9695, 0.4929], ["Sc", 0.4012, 0.1626, 0.6715], ["Sc", 0.8778, 0.1108, 0.9279], ["O", 0.4242, 0.3064, 0.8767], ["O", 0.7814, 0.2939, 0.7036], ["O", 0.8631, 0.9271, 0.5673], ["O", 0.2147, 0.5405, 0.5549], ["Sc", 0.044, 0.8321, 0.6754], ["Sc", 0.1071, 0.803, 0.8052], ["Sc", 0.8504, 0.1326, 0.675], ["Sc", 0.0718, 0.4505, 0.8321], ["Hf", 0.5945, 0.3034, 0.906], ["O", 0.2959, 0.8988, 0.5569], ["O", 0.0229, 0.5506, 0.4748], ["O", 0.4195, 0.1626, 0.7942], ["Hf", 0.3234, 0.2937, 0.7636], ["O", 0.3939, 0.0395, 0.6215], ["O", 0.0137, 0.6846, 0.7146], ["O", 0.2617, 0.6808, 0.4844], ["O", 0.0329, 0.729, 0.5477], ["O", 0.7755, 0.2365, 0.8996], ["Sc", 0.6344, 0.9212, 0.6899], ["O", 0.0623, 0.6115, 0.7959], ["O", 0.223, 0.5243, 0.8597], ["O", 0.1262, 0.9935, 0.786], ["O", 0.6724, 0.7505, 0.659], ["O", 0.5015, 0.814, 0.9538], ["O", 0.5061, 0.7033, 0.5473], ["Sc", 0.0658, 0.5847, 0.5911], ["Sc", 0.9136, 0.3108, 0.7486], ["Sc", 0.8959, 0.65, 0.518], ["O", 0.6063, 0.9544, 0.5702], ["O", 0.9149, 0.1404, 0.785], ["O", 0.0069, 0.4393, 0.6322], ["Sc", 0.7989, 0.7977, 0.6152], ["O", 0.9584, 0.9691, 0.7058], ["Sc", 0.1596, 0.5772, 0.7386], ["O", 0.481, 0.4473, 0.4799], ["O", 0.2125, 0.9188, 0.6949], ["O", 0.9236, 0.0597, 0.8697], ["O", 0.2125, 0.0923, 0.8678], ["Sc", 0.3243, 0.7091, 0.5513], ["O", 0.367, 0.8675, 0.4477], ["O", 0.6804, 0.2661, 0.7976], ["O", 0.6704, 0.4148, 0.5558], ["O", 0.931, 0.5086, 0.5561], ["O", 0.8724, 0.3761, 0.4509], ["O", 0.4796, 0.0118, 0.7144], ["O", 0.6994, 0.4483, 0.8708], ["Sc", 0.0406, 0.9087, 0.5521], ["Sc", 0.3661, 0.8601, 0.7371], ["Sc", 0.2679, 0.9047, 0.6235], ["O", 0.4157, 0.9554, 0.8797], ["Sc", 0.8394, 0.3867, 0.5931], ["O", 0.4622, 0.2143, 0.5472], ["Sc", 0.2457, 0.931, 0.8973], ["O", 0.9612, 0.267, 0.9538], ["O", 0.7013, 0.9916, 0.8062], ["O", 0.5477, 0.221, 0.9602], ["Sc", 0.5758, 0.3198, 0.5113], ["Sc", 0.4051, 0.1302, 0.8567], ["O", 0.0135, 0.2049, 0.697], ["O", 0.4771, 0.7954, 0.7903], ["O", 0.4703, 0.5942, 0.8602], ["O", 0.745, 0.6976, 0.5638], ["Hf", 0.0645, 0.1415, 0.8323], ["Sc", 0.6269, 0.3686, 0.6775], ["O", 0.3001, 0.4751, 0.7704], ["Sc", 0.396, 0.6178, 0.8016], ["Sc", 0.6164, 0.5671, 0.5859], ["Sc", 0.8914, 0.6411, 0.7733], ["O", 0.252, 0.7331, 0.7668], ["O", 0.8313, 0.2066, 0.6121], ["O", 0.263, 0.9526, 0.9584], ["O", 0.0503, 0.7168, 0.9572], ["Sc", 0.1977, 0.5035, 0.4941], ["O", 0.7396, 0.6517, 0.8123], ["Sc", 0.1172, 0.0655, 0.7262], ["Sc", 0.9107, 0.5508, 0.6773], ["O", 0.3649, 0.3634, 0.9861]]}, "definitions": "The barrier for holes is the channel's valence edge less the insulator's, and that for electrons is the insulator's conduction edge less the channel's. By our own rule, the glass's valence edge passes over one filled level for every 20 anions, which in oxides usually puts it 0.2 to 0.7 eV under the highest, and with nitrogen can put it further. Its conduction edge passes over up to as many empty levels that are spread over fewer than ten atoms.", "run_times": ["r²SCAN and HSE06 on the channel's crystal in our DFT code (8 atoms): 26 s on 16 vCPUs (Intel Xeon).", "melt, quench and vibrations of the glass with PET-MAD, 6 runs (102 atoms): 848 to 882 s each on 4 vCPUs (Intel Xeon).", "r²SCAN relaxation of the glass in our DFT code, 6 runs (102 atoms): 96 to 300 s each on 16 vCPUs (AMD EPYC, Intel Xeon).", "levels of the glass in our DFT code, once with HSE06 and twice with dielectric-dependent PBE0, 6 runs (102 atoms): 408 to 604 s each on 16 vCPUs (AMD EPYC, Intel Xeon).", "melt and quench of the insulator on the channel with PET-MAD, 10 runs (224 atoms): 501 to 1,150 s each on 16 vCPUs (AMD EPYC, Intel Xeon).", "r²SCAN relaxation of the stack in our DFT code, 10 runs (224 atoms): 119 to 291 s each on 16 vCPUs (AMD EPYC, Intel Xeon)."]}